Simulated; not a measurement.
{"formula": "Tb2Se3", "space_group": "Pnma", "property": "orbital make-up of the electronic states", "method": {"name": "r²SCAN, with Löwdin's projections of the states", "program": "our DFT code", "known_error": "In our tests on 61 crystals, our DFT code and VASP agreed within 0.05 eV on a centre and 1 point on a share nine times in ten, but another choice of orbitals often changes a share by 10 to 60% of itself, and typically moves a centre by 0.1 eV, or by 0.3 for an early metal's d and 0.7 for a metal's p."}, "notes": ["Our DFT code projects the states on free atoms' orbitals, made orthogonal by Löwdin's method, and our own script averages over energy, so counts and shares are approximate.", "A shell's centre is the mean energy of the middle 80% of its filled states, over all its element's atoms, and its marks are the means around their 10% and 90% points. Its count includes its share of the bonds, so a formally empty shell has one too.", "Energies are from the valence-band top, and states are counted down to −17 eV. A shell may have gaps between its marks, so its centre is a mean and needn't be a level. Weight in a distant band can pull a mark far out, and the centre too.", "The shares of the highest filled and the lowest empty state are means over any states that are degenerate with them. Those within 0.3 eV can differ, since a flatter band nearby can outweigh that state.", "The rest of the states lies in shells that aren't named, such as most elements' outer s, or in no orbital, as between the atoms. Most metals' empty p shells aren't projected on, so their neighbours' counts and shares take in part of that weight.", "The d shell of Tb is wide enough to take in part of the neighbours' states, so its weight in the filled states can be too high.", "These states are calculated without spin–orbit coupling, which would split Se 4p.", "The remaining notes are on the crystal's structure and ground state.", "A real form can lie above another if it is made at high pressure or temperature. DFT can also misrank two forms, as r²SCAN puts rutile above anatase, and hcp Co above bcc.", "Tb is calculated as trivalent, with its 4f electrons held in the core, so their moment and levels are left out. Its PAW file is pslibrary's, regenerated with an added f projector that was set by agreement with VASP."], "values": {"filled_shells": {"Tb 5d": {"electrons_per_atom": 1.9, "centre_eV": null, "lower_mark_eV": null, "upper_mark_eV": -1.1}, "Se 4p": {"electrons_per_atom": 4.7, "centre_eV": -2.41, "lower_mark_eV": -4.1, "upper_mark_eV": -0.8}}, "shares_within_0.3_eV_of_the_valence_band_top_percent": {"Se 4p": 87, "Tb 5d": 10, "the rest": 3}, "shares_within_0.3_eV_of_the_conduction_band_bottom_percent": {"Tb 5d": 85, "Se 4p": 9, "the rest": 5}, "shares_of_the_highest_filled_state_percent": {"Se 4p": 88, "Tb 5d": 9, "the rest": 2}, "shares_of_the_lowest_empty_state_percent": {"Tb 5d": 88, "Se 4p": 6, "the rest": 6}}, "structure": {"cell": {"a": 11.151, "b": 4.032, "c": 11.003}, "sites": [["Tb", "4c", 0.0126, 0.25, 0.1871], ["Tb", "4c", 0.1931, 0.25, 0.5023], ["Se", "4c", 0.1188, 0.25, 0.944], ["Se", "4c", 0.2738, 0.25, 0.1953], ["Se", "4c", 0.4547, 0.25, 0.8739]], "relaxed_in": "r²SCAN", "starting_structure": "a calculated one from the Materials Project"}, "ground_state": {"method": "r²SCAN", "program": "our DFT code", "energy_above_hull_meV_per_atom": 13, "magnetic_order_without_4f_moments": "none"}, "notes_on_the_results": {"notes": ["Part of Tb 5d lies far down, among the s bands, which pull its lower mark down to −11.2 eV, and can pull its centre too, which comes out at −3.36 eV, so neither is given as a value.", "The remaining notes are on the crystal's structure and ground state.", "The crystal lies 13 meV per atom above another structure of this formula, one built by analogy with a form of Y₂Se₃, in space group Fddd.", "At its size, the gap in r²SCAN is typically 20 to 40% too narrow, by our tests, and can be under half the real one."]}, "run_times": {"this_property": ["Our DFT code, r²SCAN single point with density of states (20 atoms, 63 k-points, 350-point k-mesh for the density of states): 59 s on 16 vCPUs (AMD EPYC)."]}}